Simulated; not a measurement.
{"formula": "SrPd4O8", "space_group": "R-3m", "property": "relaxed structure and formation energy", "method": {"name": "r²SCAN", "program": "dft", "known_error": "On oxides and halides in our tests, it missed measured formation enthalpies by 0.07 eV per atom and volumes by 1% on average. Its competing phases and elements may have used one too. Put on one zero, their energies agreed within 0.13 meV per atom in nine of ten, but about one magnetic run in fifty ended in another state."}, "notes": ["A learned potential took the relaxation's first steps, and DFT finished it. No distortion of lower symmetry was looked for, except any that an order of spins or orbitals brings, so the crystal may be unstable against one.", "The hull is built from a list of measured and predicted phases of these elements, in the same method. Most of those were relaxed by a learned potential and then loosely by DFT, which in a few left the potential's cell as it was.", "In our tests the cohesive energies of 22 transition metals missed by 0.4 eV per atom on average, and a compound carries its elements' errors in proportion.", "A label such as Pd1 counts that element's sites, in the structure's order.", "The formation energy is relative to fcc Sr (ferromagnetic in r²SCAN, unlike the real metal; the moments lower that metal by about 8 meV per Sr atom), fcc Pd (ferromagnetic in r²SCAN, unlike the real metal; the moments lower that metal by about 10 meV per Pd atom) and O₂ molecules.", "Our list of phases has no other structure of this formula, so none was compared.", "Its gap is called direct or indirect in the zone of the magnetic cell, which is twice as large as the crystal's primitive cell and folds its bands.", "r²SCAN can choose the wrong magnetic order, or give one to a crystal that really has none."], "caution": "Some of these results are doubtful; see the notes after them.", "values": {"formation_energy_eV_per_atom": -0.875, "energy_above_hull_meV_per_atom": 70, "cohesive_energy_eV_per_atom": 4.02, "band_gap_eV": 0.27, "gap_is_direct": true, "least_direct_gap_eV": 0.27, "density_g_per_cm3": 5.37, "volume_Å3_per_atom": 15.25, "magnetic_order": "antiferromagnetic", "kind_of_order_is_decided_in_this_method": true, "net_moment_μB_per_formula_unit": 0.0, "dimensions_of_bonding": 3, "is_polar": false, "nearest_neighbours_Å": {"Pd–O": 2.02, "Sr–O": 2.54}, "neighbours": {"Sr": "6 O at 2.54 Å", "Pd1": "6 O at 2.20 Å [PdO₆ octahedron, angles 81 to 99°]", "Pd2": "6 O (4 at 2.02 and 2 at 2.04 Å) [PdO₆ octahedron, angles 80 to 100°]", "O1": "3 Pd at 2.04 Å", "O2": "3 Pd (2 at 2.02 and 1 at 2.20 Å) and 1 Sr at 2.54 Å"}, "shortest_distances_of_other_pairs_Å": {"Pd–Pd": 3.1, "Sr–Pd": 3.48}, "lowest_mixture_of_other_formulas": [{"formula": "SrPd3O6", "space_group": "Cmmm", "share_of_atoms": 0.615, "formation_energy_eV_per_atom": -1.091, "structure_is_from": "OQMD"}, {"formula": "SrPd8O16", "space_group": "P-1", "share_of_atoms": 0.385, "formation_energy_eV_per_atom": -0.712, "structure_is_by_analogy": true}], "energy_above_that_mixture_meV_per_atom": 70}, "structure": {"cell": {"a": 6.192, "c": 17.914}, "sites": [["Sr", "3a", 0, 0, 0], ["Pd", "3b", 0, 0, 0.5], ["Pd", "9d", 0.5, 0, 0.5], ["O", "6c", 0, 0, 0.2213], ["O", "18h", 0.1535, 0.8465, 0.108]], "relaxed_in": "r²SCAN", "before_relaxation": {"source": "a calculated one from the Alexandria database", "space_group": "R-3m", "cell": {"a": 6.312, "c": 17.732}, "sites": [["Sr", "3a", 0, 0, 0], ["Pd", "3b", 0, 0, 0.5], ["Pd", "9d", 0.5, 0, 0.5], ["O", "6c", 0, 0, 0.2229], ["O", "18h", 0.1569, 0.8431, 0.1081]]}}, "notes_on_the_results": {"notes": ["Through its 6 O, Sr shares edges with 6 Pd, and corners with 6 Pd. Through its 6 O, Pd1 shares edges with 6 Pd, and corners with 6 Sr. Through its 6 O, Pd2 shares edges with 2 Sr and 6 Pd.", "Without a U, the gap in r²SCAN of a compound with moments on an open d shell can be several times too narrow."]}, "run_times": {"relaxation_and_ground_state": ["The learned potential PET-MAD, first guess at the structure, which DFT may not use (13 atoms): 16 s on 4 vCPUs (AMD EPYC).", "r²SCAN single point, 6 runs: from 8 s (13 atoms, 100 k-points, light settings) to 19 s (26 atoms, 50 k-points, spin-polarised, light settings) on 4 vCPUs (AMD EPYC), summing to 82 s.", "r²SCAN single point, 3 runs (26 atoms, spin-polarised): from 13 s (64 k-points, light settings) to 25 s (108 k-points) on 16 vCPUs (AMD EPYC), summing to 55 s.", "r²SCAN relaxation (13 atoms, 6×6×6 k-mesh, spin-polarised, 8 steps): 20 s on 16 vCPUs (AMD EPYC).", "r²SCAN single point with band energies, 3 runs (26 atoms, 108 k-points, spin-polarised): from 32 s (bands at 43 k-points) to 56 s (bands at 123 k-points) on 16 vCPUs (AMD EPYC), summing to 2.0 min.", "Together these used 59 vCPU-minutes."]}}